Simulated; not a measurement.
{"formula": "BaBi2O6", "space_group": "P-31m", "property": "point defect", "of": {"defect": "Ba on Bi's site"}, "method": {"name": "r²SCAN supercell at one k-point, searched from several starting structures in PBEsol, corrected for its size, and set against HSE06's band edges", "program": "VASP 6.6.1, with our DFT code for the band edges and the permittivity, and pydefect 0.10.1 for the correction", "known_error": "This sort of defect wasn't checked systematically, but donors' levels deeper than 0.1 eV were 0.4 eV from measured ones on average, and anion vacancies' 0.6 eV; formation energies were 0.5 eV off for Schottky and Frenkel pairs, nearly all in halides, and a like calculation of neutral oxygen vacancies was 0.8 eV off."}, "notes": ["Charges from +3 to −3 were calculated, in a supercell of 54 atoms whose images lie 9.7 Å apart. There, at one mean-value k-point, away from Γ, VASP relaxed 32 defect structures with PBEsol, and then, with r²SCAN, the best at each charge that the defect held. A relaxation stops, often at its first step in the second functional, once it is predicted to gain under 4 meV more in the first or 8 meV in the second, and that gain is counted. One that runs out of steps may have up to 50 meV left. The size correction (after Kumagai and Oba) uses a static permittivity of 8.3 to 13.0 by axis.", "The remaining notes are on the crystal's structure and ground state.", "The gap in r²SCAN is typically 20 to 30% too narrow, by our tests."], "caution": "Some of these results are doubtful; see the notes after them.", "values": {"stable_charges": null, "transition_levels": null}, "structure": {"cell": {"a": 5.606, "c": 5.779}, "sites": [["Ba", "1a", 0, 0, 0], ["Bi", "2d", "1/3", "2/3", 0.5], ["O", "6k", 0.3805, 0, 0.295]], "relaxed_in": "r²SCAN", "starting_structure": "a calculated one, made by putting other elements into a structure from the Materials Project or the Crystallography Open Database and relaxing it with the learned potential PET-OMat"}, "ground_state": {"method": "r²SCAN", "program": "our DFT code", "energy_above_hull_meV_per_atom": 0, "magnetic_order": "none"}, "notes_on_the_results": {"notes": ["The band edges are HSE06's, by our DFT code, 2.8 eV apart. Aligned by the mean electrostatic potential, HSE06's valence-band top lies 0.74 eV below r²SCAN's, and its conduction-band bottom 0.20 eV above r²SCAN's, whose gap is 1.87 eV with the supercell's settings. These values leave out spin–orbit coupling, which widens the ground state's gap by 0.03 eV. Unless it is said below, a deep level stays put while those edges move, so its depth changes by that edge's shift.", "The defect's levels aren't settled, since at a charge of +1 the whole cell rearranged. Started from the same rearrangement, the perfect supercell gains nothing that matters in PBEsol, so the rearrangement is the defect's own, and reaches too far for this cell.", "The study goes on without counting those runs of the defect, so none of the numbers below is settled. As the Fermi level rises through the gap, the defect's charge goes from +3 to +2, then 0, then −2. (+3/+2) lies 0.77 eV above the valence-band top and 2.05 eV below the conduction-band bottom. (+2/0) lies 1.63 eV above the valence-band top and 1.19 eV below the conduction-band bottom. It takes more than one electron at once (negative U), and there the charge +1 lies 1.03 eV higher. (0/−2) lies 2.72 eV above the valence-band top and 0.10 eV below the conduction-band bottom. It takes more than one electron at once (negative U), and there the charge −1 lies 0.19 eV higher.", "At a charge of −2, with one unpaired electron and 83% of the atoms' spin on six O, it has 6 O at 2.51 to 2.57 Å, where Bi had 6 O at 2.11 Å, and lies 0.3 Å off the site. At a charge of 0, with three unpaired electrons and 95% of the atoms' spin on four O, it has 4 O at 2.43 to 2.95 Å, where Bi had 6 O at 2.11 Å (of which 3 O are now 3.21 to 4.42 Å away), and lies 2.0 Å off the site, and one O atom has moved 3.7 Å off its site, and two O have formed a bond of 1.23 Å. At a charge of +2, with three unpaired electrons and 84% of the atoms' spin on seven O, it has 8 O at 2.60 to 2.95 Å, where Bi had 6 O at 2.11 Å, and lies 1.5 Å off the site, and 2 O atoms have moved 2.0 to 2.6 Å off their sites, and two O have formed a bond of 1.31 Å. At a charge of +3, it has 7 O at 2.58 to 2.77 Å, where Bi had 6 O at 2.11 Å, and lies 1.3 Å off the site, and 2 O atoms have moved 1.5 to 1.6 Å off their sites, and two O have formed a bond of 1.42 Å.", "Formation energy, not settled: 4.77 eV with the Fermi level in mid-gap (1.18 eV at the valence-band top and 5.01 eV at the conduction-band bottom), with chemical potentials, counted from the elements at 0 K, of −6.51 eV for Ba and −3.02 eV for Bi, in equilibrium with solid Ba₂Bi₂O₇ (structure by analogy) and solid Bi₄O₇ from the Materials Project. By these energies the crystal can't form from O₂ at 1000 K and 1 bar (−1.10 eV for O), so the growth that needs the least of that gas is taken, whether or not it is the best.", "At a charge of −2 the defect can capture a hole from the valence-band top, which frees 2.53 eV. Its luminescence isn't settled, since its levels aren't, so these numbers are only for information. The atoms then rearrange, by 20.5 amu^½ Å in mass-weighted distance, and give 1.04 eV to phonons, so the emission peaks at 1.49 eV. Of that relaxation, 0.38 eV is the correction for the cell's size, mostly for the ions' polarisation beyond it. The motion and its forces are only those within the cell. An atom moves by 1.5 Å or more, so that distance is too long if a like site lies nearer. By the forces that set off that motion, the phonons' mean energy is 20 meV, and so the Huang–Rhys factor is 52. That makes the band 0.34 eV wide at half its height in the cold, and 0.56 eV at 300 K. The two states' parabolas cross 0.53 eV up, which is the classical barrier to capture without light. Any error in HSE06's gap passes into these energies. This capture is at the level (−1/−2), 2.53 eV above the valence-band top and 0.29 eV below the conduction-band bottom. That isn't among the levels above, since the state at a charge of −1 misses being stable by 0.19 eV where it comes nearest. In that state, it has 6 O at 2.53 to 3.00 Å, where Bi had 6 O at 2.11 Å (of which 1 O is now 3.14 Å away), and lies 0.7 Å off the site, and one O atom has moved 3.5 Å off its site, and two O have formed a bond of 1.39 Å.", "At a charge of +1 at least one starting structure didn't settle, or rearranged the whole cell, and is left out. That near the conduction-band bottom, and at so high a charge, (0/−2) may not lie in the gap at all, given the error of the correction for the cell's size.", "These further numbers aren't settled. Another state at a charge of +1 isn't counted, since the whole cell rearranged. If it is counted, then by r²SCAN's own states, at +3, +2, +1, 0, −1, −2 and −3, the uncounted state at a charge of +1 misses being stable by 0.14 eV.", "Each charge's spin was chosen at a k-point that splits degenerate levels, and in PBEsol unless another came close there, so a higher one may be the true one. At a charge of 0 it has moved so far that it is really an interstitial beside a vacancy. This Ba has no valence electron left to give once the defect's charge is −3, so at +3 the further holes are on the host's atoms. Only the nearest neighbours are listed, so longer bonds may be left out.", "The remaining notes are on the crystal's structure and ground state.", "Learned potentials relaxed some other structures of this formula and put them higher, and DFT didn't calculate them, so one may still be lower."]}, "run_times": {"this_property": ["Our DFT code, HSE06 single point with band energies (9 atoms, 4×4×4 k-mesh, bands at 2 k-points): 25 s on 16 vCPUs (AMD EPYC).", "Our DFT code, r²SCAN single point with band energies (9 atoms, 5×5×5 k-mesh, bands at 4 k-points): 10 s on 4 vCPUs (AMD EPYC).", "Our DFT code, r²SCAN DFPT Γ-point phonons, permittivity and Born charges with their ground state (9 atoms, 5×5×5 k-mesh, further k-points of its own for the field's response): 27 s on 16 vCPUs (AMD EPYC).", "pydefect, finite-size charge corrections, 37 runs: 2 to 3 s each on 4 vCPUs, summing to 78 s.", "Its runs, timed or not, include those on the perfect crystal, and any on an element, but not those behind its hull of competing phases."]}}